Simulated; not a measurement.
{"formula": "Sr2Cu2ZrS5", "space_group": "C2/m", "property": "refractive index and optical absorption", "method": {"name": "r²SCAN by independent particles, moved to HSE06's gap, without excitons, local fields, phonons or spin–orbit coupling", "program": "dft", "known_error": "In our tests on 54 crystals with direct gaps over 1.2 eV, it missed the refractive index measured below the gap by 3% on average, while Abbe numbers were about a quarter too high, and absorption near the edge was often only half the measured."}, "notes": ["The onsets share the error of HSE06's gap. In our tests on nine compounds of Cu with an early transition metal, HSE06 was usually too wide, by 0.3 eV on average, and in two such oxides of Ag it was within 0.25.", "The remaining notes are on the crystal's structure and ground state.", "r²SCAN puts Cu's and Ag's filled d levels too high, so such a compound's gap is typically 0.6 to 1.1 eV too narrow, and can close."], "caution": "Some of these results are doubtful; see the notes after them.", "structure": {"cell": {"a": 13.078, "b": 3.877, "c": 9.118, "beta": 116.47}, "sites": [["Sr", "4i", 0.1741, 0, 0.7021], ["Cu", "4i", 0.4444, 0, 0.7079], ["Zr", "2a", 0, 0, 0], ["S", "2d", 0, 0.5, 0.5], ["S", "4i", 0.1536, 0, 0.3011], ["S", "4i", 0.385, 0, 0.057]], "relaxed_in": "r²SCAN", "starting_structure": "a calculated one, made by putting other elements into a structure from the Materials Project or the Crystallography Open Database and relaxing it with the learned potential PET-OMat"}, "values": {"refractive_index_at_long_wavelengths": 2.72, "electronic_permittivity": 7.39, "refractive_index_at_589_nm": 2.93, "refractive_index_at_589_nm_by_polarisation": {"at 13° from a": 2.63, "along b": 2.93, "at 13° from c": 3.19}, "birefringence_at_long_wavelengths": 0.311, "birefringence_at_589_nm": 0.566, "abbe_number": null, "onset_of_direct_absorption_at_1_per_μm_eV": 1.17, "onset_above_band_gap_eV": 0.26, "onset_of_direct_absorption_at_10_per_μm_eV": 2.58, "direct_absorption_at_589_nm_per_μm": 3.2, "efficiency_of_an_ideal_solar_cell_0.5_μm_thick_by_direct_absorption_percent": 22.5}, "ground_state": {"method": "r²SCAN", "program": "dft", "energy_above_hull_meV_per_atom": 0, "magnetic_order": "none"}, "notes_on_the_results": {"notes": ["Every transition is moved up by 0.64 eV, which makes the least direct gap 1.14 eV, as in HSE06. The band gap in HSE06 is 0.91 eV, and without phonons nothing is absorbed between the two.", "The transition across r²SCAN's least direct gap, at Γ, is weak: its Kane energy 2|p|²/m is 0.02 eV, as a mean over polarisations. The first transition at that point whose mean Kane energy is 1 eV or more lies 2.63 eV higher.", "Some polarisation reaches 1 per μm at 1.16 eV, and at 1.47 eV all of them do, a spread of 0.30 eV. The first polarisation lies at 16° from c and the last nearly perpendicular to the bc plane, 80° apart.", "Up to 8 eV, the mean ε₂, smoothed, has peaks of 1.1 at 1.3 eV, 1.3 at 1.8 eV, 8.7 at 2.8 eV and 7.8 at 5.6 eV.", "Light of 589 nm lies above the direct gap, so the index there is the real part of a complex one, which we haven't tested and which can change fast with the wavelength. The mean index rises by 0.7636 from 656 to 486 nm, for an Abbe number of 2.5, which doesn't count, since the crystal absorbs at or near those wavelengths.", "Sunlight (AM1.5G) offers 52.1 mA/cm² above the band gap of 0.91 eV, of which a film 500 nm thick on a mirror, with no reflection at its front, absorbs 39.4 by direct transitions. With only the radiative loss of a perfect absorber with that gap, a film's efficiency would be 22.5%. That is as uncertain as the absorption near the edge.", "The shift exceeds the gap that it corrects, so the strength of the absorption near the edge is uncertain."]}, "run_times": {"this_property": ["HSE06 single point with band energies (10 atoms, 81 k-points, bands at 5 k-points): 20 s on 16 vCPUs (AMD EPYC).", "HSE06 single point (10 atoms, 81 k-points): 57 s on 16 vCPUs (AMD EPYC).", "r²SCAN single point with independent-particle optics, 2 runs (10 atoms, 189 k-points): 19 s (1 k-point for the optics, 30 empty bands) and 7.9 min (55 empty bands) on 4 vCPUs (AMD EPYC).", "Together these used 53 vCPU-minutes."]}}